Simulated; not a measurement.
{"formula": "Ba3PdTe2O9", "space_group": "P-3m1", "property": "Bader charges", "method": {"name": "r²SCAN, with Bader's analysis of the density", "program": "our DFT code", "known_error": "In our tests on over 100 crystals, our DFT code's and VASP's mean charges of an element differed by 0.01 e in the median, and by about 0.3 e at most, in perchlorates, where our DFT code's match a calculation with all the electrons."}, "notes": ["A Bader charge is not an oxidation state: in a salt it's usually smaller, and in an alloy it also counts how the atoms share the space.", "Our own script averages the atoms' charges, and gives any maximum of the density on a bond between two like atoms of a non-metal or metalloid to those atoms.", "Electrons between the atoms, as in an electride, count as an atom's unless the density has a maximum there.", "The values leave out spin–orbit coupling.", "The remaining notes are on the crystal's structure and ground state.", "Without a U, r²SCAN can turn an insulating oxide or halide with moments into a metal.", "r²SCAN can give a metal moments that are too large, or that the real one lacks, and can choose the wrong order."], "structure": {"cell": {"a": 5.93, "c": 7.288}, "sites": [["Ba", "1a", 0, 0, 0], ["Ba", "2d", "1/3", "2/3", 0.3394], ["Pd", "1b", 0, 0, 0.5], ["Te", "2d", "1/3", "2/3", 0.8271], ["O", "3e", 0.5, 0, 0], ["O", "6i", 0.1752, 0.8248, 0.6796]], "relaxed_in": "r²SCAN", "starting_structure": "a calculated one from the Alexandria database"}, "values": {"mean_charges_e": {"Ba": 1.62, "Pd": 1.01, "Te": 2.82, "O": -1.28}, "mean_basin_volumes_Å3": {"Ba": 22.6, "Pd": 14.1, "Te": 10.6, "O": 13.2}}, "ground_state": {"method": "r²SCAN", "program": "our DFT code", "energy_above_hull_meV_per_atom": 94, "magnetic_order": "antiferromagnetic"}, "run_times": {"this_property": ["Our DFT code, r²SCAN single point with Bader charges (30 atoms, 144 k-points, spin-polarised): 58 s on 16 vCPUs (AMD EPYC)."]}}